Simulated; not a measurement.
{"formula": "Hf2RuRh", "space_group": "Pmma", "property": "Mössbauer parameters", "of": {"nucleus": "99Ru"}, "method": {"name": "r²SCAN", "program": "dft", "known_error": "In our tests its isomer shifts missed 11 measured ones by 0.06 mm/s on average, of a range of 1.9."}, "notes": ["The parameters are for atoms at rest. Velocities are for the γ ray of 89.4 keV. The coupling is eQVzz, for the excited level's tabulated quadrupole moment Q of +231 mb (Stone, IAEA, INDC(NDS)-0833, 2021).", "The isomer shift is against Ru metal, from the density at the nucleus by a straight line that is fitted to the measured shifts of 11 sites. Four of those are complex ions, which we calculated in salts of our own choice. We haven't compared this nucleus's calculated couplings with measured ones.", "Spin–orbit coupling is left out, which can move the gradients at and beside Hf. In our tests it moved some heavy elements' by next to nothing, and Bi's in Bi₂Se₃ by over half."], "values": {"sites": {"Ru": {"isomer_shift_mm_per_s": -0.08, "quadrupole_coupling_mm_per_s": 0.04, "Vzz_1e21_V_per_m2": 0.55, "asymmetry": 0.58, "Vzz_axis": "along c"}}}, "structure": {"cell": {"a": 4.583, "b": 3.243, "c": 9.154}, "sites": [["Hf", "2e", 0.25, 0, 0.1231], ["Hf", "2e", 0.25, 0, 0.6265], ["Ru", "2f", 0.25, 0.5, 0.8741], ["Rh", "2f", 0.25, 0.5, 0.3738]], "relaxed_in": "r²SCAN", "starting_structure": "a calculated one from the Alexandria database"}, "ground_state": {"method": "r²SCAN", "program": "dft", "energy_above_hull_meV_per_atom": 45, "magnetic_order": "none"}, "notes_on_the_results": {"notes": ["By Löwdin's projections, Ru's d orbitals hold 7.44 electrons, and dxy + dx²−y² − (dxz + dyz)/2 − dz² is −0.02, with z along the axis of Vzz. These counts move charge from anions to cations, so they compare only between sites with like neighbours, and to about 0.03 electron. A positive imbalance makes Vzz more positive, but uneven p orbitals, which aren't counted, often outweigh it."]}, "run_times": {"this_property": ["r²SCAN single point with electric field gradients, 2 runs (8 atoms): 36 s (1,300 k-points) and 39 s (2,808 k-points) on 16 vCPUs (Intel Xeon).", "r²SCAN single point (8 atoms, 640 k-points): 98 s on 4 vCPUs (Intel Xeon).", "Together these used 27 vCPU-minutes."]}}